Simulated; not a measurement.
{"formula": "Na2Cd(SeO4)2·2H2O", "space_group": "P2_1/c", "property": "Bader charges", "method": {"name": "r²SCAN, with Bader's analysis of the density", "program": "our DFT code", "known_error": "In our tests on over 100 crystals, our DFT code's and VASP's mean charges of an element differed by 0.01 e in the median, and by about 0.3 e at most, in perchlorates, where our DFT code's match a calculation with all the electrons."}, "notes": ["Sites are numbered by element in the order of the structure's list, and are given only where an element's atoms differ by 0.05 e or more.", "A Bader charge is not an oxidation state: in a salt it's usually smaller, and in an alloy it also counts how the atoms share the space.", "Our own script averages the atoms' charges, and gives any maximum of the density on a bond between two like atoms of a non-metal or metalloid to those atoms.", "The remaining notes are on the crystal's structure and ground state.", "The gap in r²SCAN is typically 20 to 30% too narrow, by our tests."], "structure": {"cell": {"a": 5.96, "b": 13.264, "c": 5.804, "beta": 106.1}, "sites": [["Na", "4e", 0.422, 0.1221, 0.7565], ["Cd", "2a", 0, 0, 0], ["H", "4e", 0.1015, 0.2097, -0.003], ["H", "4e", 0.3129, 0.16, 0.182], ["Se", "4e", 0.2369, 0.6188, 0.0719], ["O", "4e", 0.023, 0.1694, 0.4908], ["O", "4e", 0.1966, 0.1476, 0.0271], ["O", "4e", 0.2553, 0.5397, 0.8564], ["O", "4e", 0.2905, 0.5541, 0.3261], ["O", "4e", 0.4461, 0.7019, 0.0902]], "relaxed_in": "r²SCAN", "starting_structure": "a measured one from the Crystallography Open Database"}, "values": {"mean_charges_e": {"Na": 0.91, "Cd": 1.44, "H": 0.64, "Se": 2.96, "O": -1.17}, "charges_of_unlike_sites_e": {"O1": -1.14, "O2": -1.26, "O3": -1.17, "O4": -1.15, "O5": -1.15}, "mean_basin_volumes_Å3": {"Na": 8.8, "Cd": 14.5, "H": 1.6, "Se": 8.4, "O": 16.5}}, "ground_state": {"method": "r²SCAN", "program": "our DFT code", "energy_above_hull_meV_per_atom": 0, "magnetic_order": "none"}, "run_times": {"this_property": ["Our DFT code, r²SCAN single point with Bader charges (38 atoms, 96 k-points): 23 s on 16 vCPUs (AMD EPYC)."]}}